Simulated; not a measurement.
{"formula": "C15H12N2O2", "space_group": "P2_1", "property": "Bader charges", "method": {"name": "r²SCAN+rVV10, with Bader's analysis of the density", "program": "our DFT code", "known_error": "In our tests on over 100 crystals, our DFT code's and VASP's mean charges of an element differed by 0.01 e in the median, and by about 0.3 e at most, in perchlorates, where our DFT code's match a calculation with all the electrons."}, "notes": ["Sites are numbered by element in the order of the structure's list, and are given only where an element's atoms differ by 0.05 e or more.", "A Bader charge is not an oxidation state: in a salt it's usually smaller, and in an alloy it also counts how the atoms share the space.", "Our own script averages the atoms' charges, and gives any maximum of the density on a bond between two like atoms of a non-metal or metalloid to those atoms.", "The remaining notes are on the crystal's structure and ground state.", "In a crystal of molecules, the gap in r²SCAN+rVV10 was typically 35 to 45% narrower than by G₀W₀ in our tests."], "values": {"mean_charges_e": {"C": 0.22, "H": 0.07, "O": -1.19, "N": -0.83}, "charges_of_unlike_sites_e": {"C1": -0.02, "C2": -0.01, "C3": -0.02, "C4": 0.02, "C5": 0.01, "C6": 0.41, "C7": 0.01, "C8": -0.05, "C9": 0.35, "C10": -0.04, "C11": -0.03, "C12": 0.02, "C13": 1.6, "C14": 0.44, "C15": 0.54, "H1": 0.12, "H2": 0.06, "H3": 0.06, "H4": 0.08, "H5": 0.1, "H6": 0.03, "H7": 0.05, "H8": 0.04, "H9": 0.06, "H10": 0.07, "H11": 0.04, "H12": 0.1, "O1": -1.24, "O2": -1.14, "N1": -0.93, "N2": -0.73}, "mean_basin_volumes_Å3": {"C": 9.9, "H": 6.4, "O": 16.0, "N": 12.7}}, "structure": {"cell": {"a": 3.726, "b": 14.109, "c": 10.9, "beta": 96.38}, "sites": [["C", "2a", 0.0249, 0, 0.0039], ["C", "2a", 0.0587, 0.1931, 0.6419], ["C", "2a", 0.0618, 0.2809, 0.585], ["C", "2a", 0.0682, 0.0877, 0.9467], ["C", "2a", 0.098, 0.9166, 0.9464], ["C", "2a", 0.18, 0.0931, 0.8307], ["C", "2a", 0.2043, 0.183, 0.765], ["C", "2a", 0.2117, 0.359, 0.6493], ["C", "2a", 0.2251, 0.9214, 0.8305], ["C", "2a", 0.3545, 0.2618, 0.8295], ["C", "2a", 0.3605, 0.3492, 0.7713], ["C", "2a", 0.3455, 0.8556, 0.7472], ["C", "2a", 0.3738, 0.7544, 0.7633], ["C", "2a", 0.4495, 0.1121, 0.3258], ["C", "2a", 0.4447, 0.9109, 0.6494], ["H", "2a", -0.0017, 0.6523, 0.0078], ["H", "2a", 0.055, 0.7876, 0.51], ["H", "2a", 0.0757, 0.4987, 0.9066], ["H", "2a", 0.0658, 0.6328, 0.4072], ["H", "2a", 0.0599, 0.8479, 0.987], ["H", "2a", 0.2122, 0.4276, 0.6041], ["H", "2a", 0.2547, 0.0938, 0.2471], ["H", "2a", 0.2931, 0.5783, 0.6854], ["H", "2a", 0.3552, 0.0904, 0.4126], ["H", "2a", 0.4699, 0.2534, 0.9248], ["H", "2a", 0.4858, 0.4092, 0.8213], ["H", "2a", 0.4457, 0.3861, 0.4323], ["O", "2a", 0.2889, 0.7096, 0.8515], ["O", "2a", 0.4915, 0.2128, 0.3338], ["N", "2a", 0.2599, 0.0094, 0.776], ["N", "2a", 0.3946, 0.0029, 0.6648]], "relaxed_in": "r²SCAN+rVV10", "starting_structure": "a measured one from the Crystallography Open Database"}, "ground_state": {"method": "r²SCAN+rVV10", "program": "our DFT code", "energy_above_hull_meV_per_atom": 225, "magnetic_order": "none"}, "notes_on_the_results": {"notes": ["The remaining notes are on the crystal's structure and ground state.", "Its volume ends 6% smaller than in the measured structure from which it began. The calculation leaves out thermal and zero-point expansion."]}, "run_times": {"this_property": ["Our DFT code, r²SCAN+rVV10 single point with Bader charges (62 atoms, 80 k-points): 44 s on 16 vCPUs (AMD EPYC)."]}}